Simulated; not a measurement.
{"title": "Selective deposition: a molecule's loss from a full layer of APTES [(3-aminopropyl)triethoxysilane] on bare Ru(0001), by heat", "notation": "A star marks what is bound to the surface. Where an atom or a bond is called the face's, it may be the layer's.", "scope": "Only a few sorts of loss were searched, and “the by-product” is whatever leaves the layer. The molecule's going back as it came isn't among them.", "series": [{"series": "Selective deposition: a molecule's loss from a layer of APTES [(3-aminopropyl)triethoxysilane] on each surface, by heat", "what_changes": "the surface"}, {"series": "Selective deposition: a molecule's loss from a layer of each inhibitor on bare Ru(0001), by heat", "what_changes": "the inhibitor"}], "method": {"slab": "The slab was cut from the bulk crystal, with 4 atomic layers. The lowest 2 are held at the bulk's places. Its pattern was then repeated in a wider cell. It carries a layer of SiC₉H₂₂NO₃ from APTES, held by C–Ru, N–Ru and O–Ru bonds (APTES → SiC₉H₂₂NO₃* + ½ H₂), with 2 in the cell, or 1.3 per nm². Learned potentials proposed that packing, and it's full by our own criterion. For each sort of loss up to three molecules were tried, from the half that the potential finds better held (or the nearest pairs, for a disulfide), and the easiest is given. A weaker one may go sooner, and the last ones later. For this record DFT relaxed all but the 50 held atoms of the slab's 172 (Ru₁₀₀Si₂C₁₈H₄₄N₂O₆), in a periodic cell of 13.49 by 13.49 Å at 120° (1.57 nm²) that is 30 Å high.", "dft": "Plane-wave PAW DFT, with a cutoff of 540 eV (around which the plane waves fade out), a 2×2 mesh of k-points shifted from Γ by 0.5 and 0.5 of a step, Gaussian smearing of 0.2 eV and a dipole correction. Each gas is one molecule in a box, at the same cutoff. Structures were converged on r²SCAN+rVV10's own forces, to 0.03 eV/Å unless a doubt says otherwise, by our optimiser, in which a learned potential only chooses the next point. Each energy is then a single point with a search for lower electronic states, magnetic ones included. The values in optB88-vdW, rev-vdW-DF2 and RPBE are such single points on r²SCAN+rVV10's structures, and not those methods' own minima or saddles. RPBE has no dispersion term, so can put a state that dispersion binds, as it does a large adsorbed molecule, far too high.", "search_for_reactions": "The sorts of reaction were chosen by rule, from the molecule's groups and the face's sites. Each was searched with the potential PET-MAD (PET-MAD-S 1.6, learned from r²SCAN without spin), with D3(BJ) added, from many conformers at a few sites of each kind, by climbing from half-made bonds and by driving them. DFT followed the likeliest paths of the likeliest sorts, going by their tops and by how firmly their products are held. A product is its own path's, and a lower one may lie at another site. A saddle has a negative curvature in DFT, and was followed down on both sides. No barrier was searched for between the layer and a path's own start. A lower path, or another reaction altogether, may exist.", "warnings": "The optimiser's points go through the program's interface for dynamics, which can warn of a trajectory's energy whenever the search jumps to an unrelated structure. A real change of electronic state at a given structure shows against its single point, and is then listed as a doubt.", "states": "All of these are r²SCAN+rVV10's, unless a key names another method. An atom's number is its place in the cell, and a bonded neighbour is any atom within about 1.3 times the sum of the covalent radii, which at a saddle can be a mere contact. Energies count from the surface before the step, with any arriving gas far away. An imaginary wavenumber is from DFT's curvature along a direction that the optimiser's model gave, so its size is a lower limit. Where a molecule has no bound empty level, its LUMO is a state of its box. The dipole is the whole cell's, and is positive where its positive end is on top. Lists of vibrations hold the other atoms still, and so can give a smaller imaginary one. Positions are those of the molecule and the atoms that hold it, with the vacuum along +z."}, "known_errors": ["This method's transition states missed our check against measurements: r²SCAN+rVV10 put 18 of 19, mostly of small molecules on silicon and metals, lower against the gas than experiments do, and was off by 0.38 eV on average (76% of their mean size, or 3.7 decades in a rate at 250 °C), and rev-vdW-DF2 by 0.30 eV (59%). A second check judged r²SCAN+rVV10's mean errors by pass marks that we fixed beforehand. Its measurements are mostly of small molecules, and its desorptions mostly of weakly bound ones, near 200 K. The 55 free-energy barriers to desorption from metals were 22% off, mostly too high, which passes, but is no better than guessing one value for all (rev-vdW-DF2 was 30% off, mostly too low, and misses). Without Au and Ag r²SCAN+rVV10's error is 32%, which would miss. The 31 on bare oxides and graphite were 18% off, which passes (rev-vdW-DF2 was 29% off, and misses). The 20 prefactors of desorption were 1.5 decades off, mostly too high, which only just passes, but is no better than guessing one value for all. The 16 free-energy barriers to a first reaction on metals were 26% off, mostly too low, which misses (rev-vdW-DF2 was 26% off, mostly too low, and misses). The 14 free-energy barriers to a layer's decomposition on metals were 51% off, mostly too high, which misses, and is no better than guessing one value for all (rev-vdW-DF2 was 50% off, and misses). The worst was four times too high, in a perfect layer that left its fragments no free site, and 3 more layers gave no value. The 10 chances that a precursor reacts at a collision were 4.2 decades off, too high in 8, which misses, and is no better than guessing one value for all (rev-vdW-DF2 was 4.0 decades off, too high in 8, and misses). About half of those references are our estimates from the dose that saturates a face, whereas the calculation is for its best site. The 12 chances that H₂ or CH₄ reacts at a collision with a metal were 1.6 decades off, too high in 12, which passes (rev-vdW-DF2 was 1.0 decades off, too high in 10, and passes). The 43 full layers' densities were 27% off, which misses. On metals the outcome was right for 42 of 43 molecules that react on heating, and 18 of 27 that leave whole, which misses. Another 5 of its slowest cases hadn't ended. No rate was checked for a precursor of Mo, Ru or Hf, on a native oxide, or for any precursor on a layer.", "Outside the rates, energies are electronic ones, extrapolated to no smearing, with no zero-point, thermal or entropy terms and no spin–orbit coupling. They hold for this slab and coverage, and the slab's size wasn't varied for this case.", "The layer is one small, perfect patch, and its neighbours' rearranging adds noise to every energy. A molecule beside a gap, a step or an earlier loss may go much sooner. One that has made further bonds to the face or to its neighbours, which this layer leaves out, may go much later.", "These are calculated steps on ideal slabs, and no forecast of whether or where a film grows, even where the methods agree. A rule that we built on such steps called 22 of 50 published cases of selective deposition rightly (44%), where always saying “no selectivity” gets 25."], "doubts": ["Some of these results are doubtful; see the notes after them."], "reactions": [{"sort": "loss of a β hydrogen", "equation": "C₉H₂₂NO₃Si* → C₉H₂₁NO₃Si + H*", "reacting_bonds": {"where_the_path's_search_began": "with that hydrogen brought to a Ru atom bonded to nine Ru, for the first molecule that was tried", "bonds_to_break": ["C103–H120"], "pairs_that_the_search_drew_together": ["H120–Ru77"], "bonds_free_to_break_or_stay": ["N101–Ru78", "C104–Ru82", "O106–Ru87", "O109–Ru83"]}, "outcome": "One saddle was found on the path.", "values": [{"quantity": "energy of the highest saddle, from the surface before it", "eV": {"r²SCAN+rVV10": 0.5, "optB88-vdW": 0.59, "rev-vdW-DF2": 0.49, "RPBE": 0.59}, "agreement": "The slab's 3 methods with dispersion agree on the sign, and span 0.10 eV, or 20% of r²SCAN+rVV10's value. RPBE, without dispersion, has the same sign as r²SCAN+rVV10."}, {"quantity": "reaction energy with all the products on the surface, from the surface before it", "eV": {"r²SCAN+rVV10": -0.35, "optB88-vdW": -0.22, "rev-vdW-DF2": -0.32, "RPBE": -0.19}, "agreement": "The slab's 3 methods with dispersion agree on the sign, and span 0.13 eV, or 37% of r²SCAN+rVV10's value. RPBE, without dispersion, has the same sign as r²SCAN+rVV10."}, {"quantity": "reaction energy with the by-product in the gas, from the surface before it", "eV": {"r²SCAN+rVV10": 3.29, "optB88-vdW": 2.98, "rev-vdW-DF2": 2.78, "RPBE": -0.62}, "agreement": "The slab's 3 methods with dispersion agree on the sign, and span 0.51 eV, or 16% of r²SCAN+rVV10's value. RPBE, without dispersion, has the opposite sign to r²SCAN+rVV10."}, {"quantity": "desorption energy of the by-product, which includes the surface's relaxation afterwards, with no barrier searched for", "eV": {"r²SCAN+rVV10": 3.64, "optB88-vdW": 3.2, "rev-vdW-DF2": 3.09, "RPBE": -0.43}, "agreement": "The slab's 3 methods with dispersion agree on the sign, and span 0.55 eV, or 15% of r²SCAN+rVV10's value. RPBE, without dispersion, has the opposite sign to r²SCAN+rVV10."}], "states": [{"state": "the path's start", "is": "a minimum", "energy_eV": 0.0, "lengths_Å": {"C103–H120": 1.13, "H120–Ru77": 2.05, "N101–Ru78": 2.18, "C104–Ru82": 2.19, "O106–Ru87": 2.28, "O109–Ru83": 2.35}}, {"state": "the saddle", "is": "a saddle", "energy_eV": 0.5, "lengths_Å": {"C103–H120": 1.54, "H120–Ru77": 1.64, "N101–Ru78": 2.18, "C104–Ru82": 2.15, "O106–Ru87": 2.3, "O109–Ru83": 2.33}, "imaginary_wavenumber_per_cm": 945, "bonded_neighbours_Å": {"Ru77": "H120 1.64, C103 2.37, 9 Ru at 2.66 to 2.75", "Ru78": "N101 2.18, 9 Ru at 2.56 to 2.76", "Ru82": "C104 2.15, 9 Ru at 2.57 to 2.76, Si105 3.03", "Ru83": "O109 2.33, 9 Ru at 2.59 to 2.76", "Ru87": "O106 2.30, 9 Ru at 2.60 to 2.76", "N101": "H115 1.02, H116 1.02, C102 1.47, Ru78 2.18", "C103": "H119 1.10, C102 1.51, C104 1.51, Ru77 2.37", "C104": "H121 1.10, C103 1.51, Si105 1.82, Ru82 2.15", "O106": "C107 1.44, Si105 1.66, Ru87 2.30", "O109": "C110 1.45, Si105 1.67, Ru83 2.33", "H120": "Ru77 1.64"}, "bader_charges_e": {"Ru77": 0.04, "Ru78": 0.14, "Ru82": 0.08, "Ru83": 0.08, "Ru87": 0.09, "N101": -1.08, "C103": -0.07, "C104": -1.03, "O106": -1.4, "O109": -1.39, "H120": -0.05}, "work_function_eV": 2.61, "dipole_e_Å": 2.21}, {"state": "the path's end", "is": "a minimum", "energy_eV": -0.35, "lengths_Å": {"C103–H120": 2.65, "H120–Ru77": 1.86, "N101–Ru78": 2.17, "C104–Ru82": 2.15, "O106–Ru87": 2.29, "O109–Ru83": 2.33}, "bonded_neighbours_Å": {"Ru77": "H120 1.86, C103 2.21, 9 Ru at 2.64 to 2.78", "Ru78": "N101 2.17, 9 Ru at 2.56 to 2.78", "Ru82": "C104 2.15, 9 Ru at 2.57 to 2.78", "Ru83": "O109 2.33, 9 Ru at 2.59 to 2.76", "Ru87": "O106 2.29, 9 Ru at 2.60 to 2.75", "N101": "H115 1.02, H116 1.02, C102 1.48, Ru78 2.17", "C103": "H119 1.10, C104 1.50, C102 1.51, Ru77 2.21", "C104": "H121 1.09, C103 1.50, Si105 1.81, Ru82 2.15", "O106": "C107 1.44, Si105 1.66, Ru87 2.29", "O109": "C110 1.45, Si105 1.67, Ru83 2.33", "H120": "Ru77 1.86, Ru97 1.86, Ru76 1.90"}, "bader_charges_e": {"Ru77": 0.16, "Ru78": 0.15, "Ru82": 0.1, "Ru83": 0.08, "Ru87": 0.09, "N101": -1.08, "C103": -0.1, "C104": -1.07, "O106": -1.4, "O109": -1.39, "H120": -0.29}, "work_function_eV": 2.69, "dipole_e_Å": 2.14, "other_bonds_since_the_reactants": "Ru76–H120, Ru77–C103 and Ru97–H120 formed"}, {"state": "the surface after the step", "is": "a minimum", "lengths_Å": {"H120–Ru77": 1.89}, "bonded_neighbours_Å": {"Ru77": "H120 1.89, 9 Ru at 2.59 to 2.73", "Ru78": "9 Ru at 2.57 to 2.70", "Ru82": "9 Ru at 2.57 to 2.71", "Ru83": "9 Ru at 2.57 to 2.70", "Ru87": "9 Ru at 2.58 to 2.70", "H120": "Ru77 1.89, Ru97 1.90, Ru76 1.90"}, "bader_charges_e": {"Ru77": 0.01, "Ru78": -0.08, "Ru82": -0.08, "Ru83": -0.08, "Ru87": -0.08, "H120": -0.3}, "work_function_eV": 3.43, "dipole_e_Å": 1.52, "other_bonds_since_the_reactants": "Ru76–H120 and Ru97–H120 formed"}, {"state": "the leaving gas", "is": "a molecule of SiC₉H₂₁NO₃", "bonded_neighbours_Å": {"N101": "H116 1.01, H115 1.01, C102 1.47", "C103": "H119 1.09, C104 1.34, C102 1.50", "C104": "H121 1.09, C103 1.34, Si105 1.84", "O106": "C107 1.42, Si105 1.63", "O109": "C110 1.43, Si105 1.63"}, "bader_charges_e": {"N101": -1.03, "C103": -0.03, "C104": -0.77, "O106": -1.42, "O109": -1.42}, "homo_lumo_gap_eV": {"r²SCAN+rVV10": 4.55}}], "vibrations_at_its_top": {"method": "r²SCAN+rVV10, harmonic, with imaginary wavenumbers written as negative", "moving_atoms": "C9H22NO3RuSi", "zero_point_energy_less_the_reactants_eV": -0.15, "wavenumbers_per_cm": [3472, 3392, 3104, 3098, 3092, 3088, 3080, 3064, 3058, 3025, 3024, 3021, 3019, 2993, 2991, 2978, 2959, 2953, 2950, 2936, 2907, 1982, 1613, 1507, 1490, 1485, 1481, 1476, 1474, 1467, 1459, 1458, 1457, 1402, 1394, 1392, 1389, 1383, 1372, 1371, 1322, 1313, 1310, 1306, 1304, 1239, 1177, 1176, 1174, 1166, 1151, 1129, 1118, 1106, 1104, 1098, 1058, 1047, 1024, 1000, 951, 942, 932, 919, 873, 829, 807, 799, 796, 748, 729, 715, 689, 632, 570, 529, 464, 453, 438, 416, 402, 382, 371, 352, 319, 299, 277, 264, 258, 250, 236, 215, 201, 193, 181, 172, 165, 152, 144, 123, 116, 106, 103, 98, 87, 82, 70, 55, 44, 33, -946]}, "positions_Å": {"the saddle": "Ru77 9.45 0.78 12.42; Ru78 6.74 0.72 12.31; Ru82 8.14 3.10 12.31; Ru83 5.37 3.10 12.34; Ru87 6.75 5.48 12.35; N101 6.75 0.45 14.47; C102 8.03 0.42 15.20; C103 9.02 1.43 14.66; C104 8.52 2.84 14.41; Si105 7.05 3.68 15.08; O106 7.01 5.28 14.63; C107 7.10 6.42 15.50; C108 5.75 6.89 15.96; O109 5.56 3.05 14.66; C110 4.40 3.15 15.52; C111 4.19 1.86 16.27; O112 6.97 3.70 16.73; C113 8.07 3.53 17.61; C114 7.65 2.73 18.82; H115 6.15 1.20 14.80; H116 6.25 -0.43 14.62; H117 7.85 0.62 16.27; H118 8.45 -0.59 15.11; H119 9.84 1.48 15.38; H120 10.18 0.76 13.89; H121 9.31 3.55 14.66; H122 7.75 6.16 16.35; H123 7.59 7.20 14.91; H124 5.12 7.12 15.09; H125 5.85 7.80 16.55; H126 5.25 6.13 16.57; H127 3.55 3.37 14.85; H128 4.53 3.99 16.20; H129 5.07 1.61 16.86; H130 3.97 1.04 15.57; H131 3.34 1.96 16.95; H132 8.89 3.02 17.08; H133 8.44 4.51 17.91; H134 7.32 1.73 18.53; H135 6.83 3.23 19.33; H136 8.48 2.62 19.52", "the surface after the step": "Ru76 12.14 0.75 12.31; Ru77 9.41 0.78 12.33; Ru78 6.74 0.77 12.31; Ru82 8.08 3.11 12.31; Ru83 5.40 3.11 12.31; Ru87 6.73 5.45 12.31; Ru97 10.78 -1.58 12.33; H120 10.77 -0.01 13.39"}}], "rates": {"about": "Rates are by transition-state theory, from each named method's energies on r²SCAN+rVV10's structures, with a value for each temperature. The spread is the range of the methods' logarithms. rev-vdW-DF2 and optB88-vdW are close kin, so their agreement shows little. Gases are ideal, with their translation, rigid rotation, symmetry number and spin. Calculated vibrations are r²SCAN+rVV10's harmonic ones, of the whole molecule and of the surface's light atoms that it engages. A small imaginary one counts as real, and any under 50 cm⁻¹ is raised to that. Every site is taken to cover 0.2 nm², to match the calculated one, to ignore its neighbours and to trap each molecule that strikes it while it's empty. Desorption follows from that by detailed balance. “At once” marks a constant over kT/h, about 10¹³ s⁻¹, where this theory fails and no spread is given. A reaction's rate is how fast an unreacted site is converted for good, if that were its only reaction. A layer's group that leaves as a molecule counts as lost only once it's in the gas. Tunnelling, other conformers and a weakly bound molecule's free gliding are left out, so the spread isn't the whole error. These are single steps on an ideal face, and not rates of growth.", "celsius": [150, 250, 350, 450], "reactions": [{"equation": "C₉H₂₂NO₃Si* → C₉H₂₁NO₃Si + H*", "vibrations": "calculated", "over_its_transition_state": {"log10_prefactor_per_second_at_250_C": 13.4, "arrhenius_activation_energy_eV_at_250_C": {"r²SCAN+rVV10": 0.4, "rev-vdW-DF2": 0.38, "optB88-vdW": 0.48}, "log10_rate_constant_per_second": {"r²SCAN+rVV10": [8.7, 9.6, 10.2, 10.7], "rev-vdW-DF2": [8.9, 9.7, 10.3, 10.8], "optB88-vdW": [7.7, 8.8, 9.5, 10.1], "spread": [1.2, 0.9, 0.8, 0.7]}}, "log10_reverse_rate_constant_per_second": {"r²SCAN+rVV10": [3.4, 5.4, 6.7, 7.7], "rev-vdW-DF2": [4.0, 5.9, 7.2, 8.1], "optB88-vdW": [4.0, 5.9, 7.2, 8.1], "spread": [0.6, 0.5, 0.5, 0.4]}, "desorption_of_its_by_product": {"log10_prefactor_per_second_at_250_C": 22.7, "arrhenius_activation_energy_eV_at_250_C": {"r²SCAN+rVV10": 3.6, "rev-vdW-DF2": 3.06, "optB88-vdW": 3.16}, "log10_rate_constant_per_second": {"r²SCAN+rVV10": [-20.2, -12.0, -6.4, -2.4], "rev-vdW-DF2": [-13.8, -6.8, -2.1, 1.3], "optB88-vdW": [-15.0, -7.7, -2.9, 0.6], "spread": [6.4, 5.2, 4.3, 3.7]}}, "log10_rate_per_site_per_second": {"r²SCAN+rVV10": [-20.2, -12.0, -6.4, -2.4], "rev-vdW-DF2": [-13.8, -6.8, -2.1, 1.3], "optB88-vdW": [-15.0, -7.7, -2.9, 0.6], "spread": [6.4, 5.2, 4.3, 3.7]}}]}, "notes_on_the_results": {"doubts": ["The layer is crowded, in that its weakest molecule gains 0.7 eV less than a lone one in r²SCAN+rVV10. Any one molecule's loss can relieve that, so a fast loss may only thin the layer.", "Its molecules also rest on the face by a fully bonded N, O or S. Scissions at that atom weren't searched, so the layer may go far sooner than this."]}, "run_times": ["r²SCAN+rVV10 relaxation, with the learned potential PET-MAD choosing the steps, 2 runs (137 to 172 atoms): 699 to 830 s each on 16 vCPUs (Intel Xeon).", "r²SCAN+rVV10 single point, with a search for lower electronic states, 5 runs (137 to 172 atoms): 1,831 to 5,658 s each on 16 vCPUs (AMD EPYC, Intel Xeon).", "search for the step's paths with the learned potential PET-MAD and D3(BJ) (172 atoms): 1,605 s on 32 vCPUs (AMD EPYC).", "r²SCAN+rVV10 search for saddles and their ends in the DFT code, with the learned potential PET-MAD choosing the steps (172 atoms): 9,227 s on 16 vCPUs (Intel Xeon).", "r²SCAN+rVV10 relaxation of a molecule in the DFT code, with the learned potential PET-MAD choosing the steps (35 atoms): 113 s on 16 vCPUs (Intel Xeon).", "r²SCAN+rVV10 single point of a molecule in the DFT code, with a search for lower electronic states (35 atoms): 195 s on 16 vCPUs (Intel Xeon).", "rev-vdW-DF2 single point of a molecule in the DFT code, with a search for lower electronic states (35 atoms): 53 s on 16 vCPUs (Intel Xeon).", "optB88-vdW single point of a molecule in the DFT code, with a search for lower electronic states (35 atoms): 93 s on 16 vCPUs (Intel Xeon).", "RPBE single point of a molecule in the DFT code, with a search for lower electronic states (35 atoms): 17 s on 16 vCPUs (AMD EPYC).", "rev-vdW-DF2 single point, with a search for lower electronic states (172 atoms): 1,982 s on 16 vCPUs (Intel Xeon).", "optB88-vdW single point, with a search for lower electronic states (172 atoms): 891 s on 16 vCPUs (AMD EPYC).", "RPBE single point, with a search for lower electronic states (172 atoms): 1,223 s on 16 vCPUs (AMD EPYC).", "rev-vdW-DF2 single points on 3 structures in the DFT code, with a search for lower electronic states (172 atoms): 3,572 s on 16 vCPUs (AMD EPYC).", "a run of the DFT code that needed more memory (137 atoms): 2,438 s on 16 vCPUs (Intel Xeon).", "optB88-vdW single points on 3 structures in the DFT code, with a search for lower electronic states (172 atoms): 1,672 s on 32 vCPUs (Intel Xeon).", "RPBE single points on 3 structures in the DFT code, with a search for lower electronic states (172 atoms): 7,055 s on 16 vCPUs (Intel Xeon).", "r²SCAN+rVV10 force constants by finite differences in the DFT code, 14 runs (35 to 172 atoms): 570 to 11,865 s each on 16 vCPUs (AMD EPYC, Intel Xeon)."]}